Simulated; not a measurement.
{"formula": "IrZnSn", "space_group": "P4/nmm", "property": "relaxed structure and formation energy", "method": {"name": "r²SCAN", "program": "our DFT code", "known_error": "On alloys and other crystals with few anions or none in our tests, it missed measured formation enthalpies by 0.05 eV per atom and volumes by 1.5% on average. Its competing phases and elements may have used any of our builds. Put on one zero, their energies agreed within 0.13 meV per atom in nine of ten, but about one magnetic run in fifty ended in another state."}, "notes": ["A learned potential took the relaxation's first steps, and DFT finished it. No distortion of lower symmetry was looked for, except any that an order of spins or orbitals brings, so the crystal may be unstable against one.", "The values with spin–orbit coupling rest on a further run, with no atom moved. All the others leave it out. In our tests on six compounds, our DFT code and VASP differed by 0.01 eV per atom on average in the coupling's effect on the formation energy.", "The hull is built from a list of measured and predicted phases of these elements, in the same method. Most of those were relaxed by a learned potential and then loosely by DFT, which in a few left the potential's cell as it was.", "In our tests the cohesive energies of 22 transition metals missed by 0.4 eV per atom on average, and a compound carries its elements' errors in proportion.", "The states at the Fermi level are averaged over about 0.1 eV.", "The formation energy is relative to fcc Ir, hcp Zn and grey Sn.", "Our list of phases has no other structure of this formula, so none was compared.", "r²SCAN puts grey tin, the reference for Sn, about 0.1 eV per atom too far below white tin, the metal (against the real difference in Mehl et al., arXiv:2010.07168). So a metal's formation energy can be about 0.1 eV too high for each Sn atom, as our fit to measured intermetallics also finds, with a wide scatter. That changes its energy above the hull only where elemental Sn is a competing phase."], "values": {"formation_energy_eV_per_atom": -0.231, "energy_above_hull_meV_per_atom": 67, "cohesive_energy_eV_per_atom": 4.18, "band_gap_eV": 0.0, "states_at_fermi_level_per_eV_per_atom": 0.27, "unenhanced_sommerfeld_coefficient_mJ_per_K2_per_mol_of_atoms": 0.64, "density_g_per_cm3": 11.61, "volume_Å3_per_atom": 17.93, "magnetic_order": "none", "formation_energy_with_spin_orbit_eV_per_atom": -0.213, "band_gap_with_spin_orbit_eV": 0.0, "states_at_fermi_level_with_spin_orbit_per_eV_per_atom": 0.27, "dimensions_of_bonding": 3, "is_polar": false, "nearest_neighbours_Å": {"Ir–Zn": 2.64, "Zn–Sn": 2.68}, "neighbours": {"Ir": "4 Zn at 2.64 Å, 4 Sn at 2.74 Å and 4 Ir at 3.00 Å [distorted cuboctahedron]", "Zn": "4 Ir at 2.64 Å and 5 Sn (1 at 2.68 and 4 at 3.00 Å)", "Sn": "5 Zn (1 at 2.68 and 4 at 3.00 Å) and 4 Ir at 2.74 Å"}, "shortest_distances_of_other_pairs_Å": {"Sn–Sn": 3.91}, "lowest_mixture_of_other_formulas": [{"formula": "Ir4Zn9", "space_group": "I4/mmm", "share_of_atoms": 0.481, "formation_energy_eV_per_atom": -0.305, "structure_is_from": "our own calculations"}, {"formula": "IrSn2", "space_group": "Fm-3m", "share_of_atoms": 0.444, "formation_energy_eV_per_atom": -0.298, "structure_is_from": "the Materials Project"}, {"formula": "IrSn", "space_group": "P6_3/mmc", "share_of_atoms": 0.074, "formation_energy_eV_per_atom": -0.253, "structure_is_from": "the Materials Project"}], "energy_above_that_mixture_meV_per_atom": 67}, "structure": {"origin_choice": 2, "cell": {"a": 4.24, "c": 5.987}, "sites": [["Ir", "2a", 0.75, 0.25, 0], ["Zn", "2c", 0.25, 0.25, 0.2621], ["Sn", "2c", 0.25, 0.25, 0.7101]], "relaxed_in": "r²SCAN", "before_relaxation": {"source": "a calculated one from the Alexandria database", "space_group": "P4/nmm", "origin_choice": 2, "cell": {"a": 4.261, "c": 6.09}, "sites": [["Ir", "2a", 0.75, 0.25, 0], ["Zn", "2c", 0.25, 0.25, 0.2632], ["Sn", "2c", 0.25, 0.25, 0.7098]]}}, "notes_on_the_results": {"notes": ["No lower state came from starting with parallel spins."]}, "run_times": {"relaxation_and_ground_state": ["The learned potential PET-MAD, first guess at the structure, which DFT may not use (6 atoms): 16 s on 4 vCPUs (AMD EPYC).", "Our DFT code, r²SCAN single point, 5 runs (6 atoms): from 6 s (294 k-points, light settings) to 11 s (810 k-points) on 4 vCPUs (AMD EPYC), summing to 44 s.", "Our DFT code, r²SCAN relaxation (6 atoms, 384 k-points, 6 steps): 17 s on 4 vCPUs (AMD EPYC).", "Our DFT code, r²SCAN relaxation (6 atoms, 810 k-points, 5 steps): 10 s on 16 vCPUs (AMD EPYC).", "Our DFT code, r²SCAN single point with band energies (6 atoms, 392 k-points, bands at 207 k-points): 17 s on 4 vCPUs (AMD EPYC).", "Our DFT code, r²SCAN single point with density of states (6 atoms, 245 k-points, 1,960-point k-mesh for the density of states): 10 s on 4 vCPUs (AMD EPYC).", "Our DFT code, r²SCAN+SOC single point with density of states (6 atoms, 245 k-points, 1,960-point k-mesh for the density of states): 15 s on 16 vCPUs (AMD EPYC).", "Together these used 14 vCPU-minutes."]}}